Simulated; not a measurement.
{"formula": "NiPd14Ag", "space_group": "Amm2", "property": "orbital make-up of the electronic states", "method": {"name": "r²SCAN, with Löwdin's projections of the states", "program": "our DFT code", "known_error": "In our tests on 61 crystals, our DFT code and VASP agreed within 0.05 eV on a centre and 1 point on a share nine times in ten, but another choice of orbitals often changes a share by 10 to 60% of itself, and typically moves a centre by 0.1 eV, or by 0.3 for an early metal's d and 0.7 for a metal's p."}, "notes": ["Our DFT code projects the states on free atoms' orbitals, made orthogonal by Löwdin's method, and our own script averages over energy, so counts and shares are approximate.", "A shell's centre is the mean energy of the middle 80% of its filled states, over all its element's atoms, and its marks are the means around their 10% and 90% points. Its count includes its share of the bonds, so a formally empty shell has one too.", "Energies are from the Fermi level, and states are counted down to −12 eV. A shell may have gaps between its marks, so its centre is a mean and needn't be a level. Weight in a distant band can pull a mark far out, and the centre too.", "Densities of states are of both spins, and are converged to about 5%, except beside narrow peaks and in dips. Those at the Fermi level are averaged over about 0.1 eV, so beside a steep edge they take in its tail.", "The rest of the states lies in shells that aren't named, such as most elements' outer s, or in no orbital, as between the atoms. Most metals' empty p shells aren't projected on, so their neighbours' counts and shares take in part of that weight.", "The remaining notes are on the crystal's structure and ground state.", "r²SCAN can give a metal moments that are too large, or that the real one lacks, and can choose the wrong order."], "values": {"filled_shells": {"Ni 3d": {"electrons_per_atom": 8.6, "centre_eV": -2.41, "lower_mark_eV": -4.2, "upper_mark_eV": -0.8}, "Pd 4d": {"electrons_per_atom": 9.3, "centre_eV": -2.54, "lower_mark_eV": -4.7, "upper_mark_eV": -0.5}, "Ag 4d": {"electrons_per_atom": 9.8, "centre_eV": -4.38, "lower_mark_eV": -5.4, "upper_mark_eV": -1.9}}, "states_at_the_fermi_level_per_eV_per_atom": 1.03, "mean_states_per_eV_per_atom_in_ranges_from_the_fermi_level": {"−1.5 to 0 eV": 1.74, "−0.3 to 0 eV": 1.38, "0 to 0.3 eV": 1.05, "0 to 1.5 eV": 0.46}, "shares_at_the_fermi_level_percent": {"Pd 4d": 85, "Ni 3d": 6, "Ag 4d": 1, "the rest": 8}, "states_at_the_fermi_level_per_eV_per_atom_of_its_element": {"Ni 3d": 1.0, "Pd 4d": 1.0, "Ag 4d": 0.11}}, "structure": {"cell": {"a": 9.078, "b": 5.512, "c": 9.544}, "sites": [["Ni", "2a", 0, 0, 0], ["Pd", "2b", 0.5, 0, 0.1732], ["Pd", "2b", 0.5, 0, 0.6735], ["Pd", "4c", 0.2457, 0, 0.8407], ["Pd", "4c", 0.2516, 0, 0.3392], ["Pd", "4d", 0, 0.2496, 0.255], ["Pd", "4e", 0.5, 0.2492, 0.9237], ["Pd", "8f", 0.2474, 0.2471, 0.0893], ["Ag", "2a", 0, 0, 0.5044]], "relaxed_in": "r²SCAN", "starting_structure": "a calculated one from the Alexandria database"}, "ground_state": {"method": "r²SCAN", "program": "our DFT code", "energy_above_hull_meV_per_atom": 33, "magnetic_order": "ferromagnetic"}, "notes_on_the_results": {"notes": ["Within 1.5 eV of the Fermi level the density of states, per eV and atom and averaged over about 0.1 eV, is highest (2.00) at −0.55 eV. Within 1.5 eV of the Fermi level it is lowest (0.23) at +1.05 eV."]}, "run_times": {"this_property": ["Our DFT code, r²SCAN single point with density of states (16 atoms, 256 k-points, 1,568-point k-mesh for the density of states, spin-polarised): 13 min on 32 vCPUs (Intel Xeon)."]}}